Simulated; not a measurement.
{"formula": "Co(CH4N2S)2(SCN)2", "space_group": "P-1", "property": "electric field gradients and quadrupole couplings", "method": {"name": "r²SCAN+rVV10", "program": "dft", "known_error": "In our tests on 74 crystals, none a known magnet or with a U, 83 quadrupole couplings lay typically 10% from the measured ones, but small ones can be far off, and in four salts with nearly degenerate d orbitals Fe's Mössbauer splittings were mostly 1.6 to 3 times too large."}, "notes": ["The gradients are for atoms at rest. Vzz is the tensor's principal value of largest size. A coupling is the size of eQVzz/h, for the isotope's tabulated quadrupole moment Q (Stone, IAEA, INDC(NDS)-0833, 2021). A site's number counts its element's sites in the structure's order.", "The gradients are those of the magnetic state, whose order, uneven filling of the orbitals or slight distortion can give a site a gradient or an asymmetry that the structure's symmetry forbids. Where it makes a site's atoms differ, the largest is given. An NQR line leaves out the hyperfine field of that order, which would split it.", "Our tests had no ²H, and no ¹⁴N in a molecule. Where water or a CH₃, NH₃ or NH₄ group turns, a measured coupling is an average, and can be far smaller.", "The remaining notes are on the crystal's structure and ground state.", "Without a U, the gap in r²SCAN+rVV10 of a compound with moments on an open d shell can be several times too narrow.", "r²SCAN+rVV10 can choose the wrong magnetic order, or give one to a crystal that really has none."], "structure": {"cell": {"a": 3.785, "b": 7.47, "c": 10.063, "alpha": 92.1, "beta": 98.39, "gamma": 105.64}, "sites": [["Co", "1a", 0, 0, 0], ["C", "2i", 0.0587, 0.1799, 0.2902], ["C", "2i", 0.4744, 0.7036, 0.1946], ["N", "2i", 0.0954, 0.099, 0.1926], ["N", "2i", 0.4174, 0.4496, 0.7901], ["N", "2i", 0.4386, 0.8031, 0.3003], ["H", "2i", 0.3649, 0.4969, 0.6981], ["H", "2i", 0.3603, 0.9213, 0.2857], ["H", "2i", 0.4026, 0.5298, 0.8717], ["H", "2i", 0.5185, 0.7724, 0.3957], ["S", "2i", 0.0092, 0.2908, 0.424], ["S", "2i", 0.383, 0.7713, 0.0328]], "relaxed_in": "r²SCAN+rVV10", "starting_structure": "a measured one from the Crystallography Open Database"}, "values": {"sites": {"Co": {"Vzz_1e21_V_per_m2": 11.5, "asymmetry": 0.66, "Vzz_axis": "at 73° to its shortest bond (to N)", "isotope": "59Co", "quadrupole_coupling_size_MHz": 117, "highest_NQR_line_MHz": 23.8}, "C1": {"Vzz_1e21_V_per_m2": -3.3, "asymmetry": 0.11}, "C2": {"Vzz_1e21_V_per_m2": 2.99, "asymmetry": 0.13}, "N1": {"Vzz_1e21_V_per_m2": -2.34, "asymmetry": 0.23, "isotope": "14N", "quadrupole_coupling_size_MHz": 1.15, "highest_NQR_line_MHz": 0.933}, "N2": {"Vzz_1e21_V_per_m2": -7.19, "asymmetry": 0.34, "isotope": "14N", "quadrupole_coupling_size_MHz": 3.55, "highest_NQR_line_MHz": 2.97}, "N3": {"Vzz_1e21_V_per_m2": -7.09, "asymmetry": 0.36, "isotope": "14N", "quadrupole_coupling_size_MHz": 3.5, "highest_NQR_line_MHz": 2.94}, "H1": {"Vzz_1e21_V_per_m2": 3.45, "asymmetry": 0.17, "isotope": "2H", "quadrupole_coupling_size_MHz": 0.238, "highest_NQR_line_MHz": 0.189}, "H2": {"Vzz_1e21_V_per_m2": 3.38, "asymmetry": 0.17, "isotope": "2H", "quadrupole_coupling_size_MHz": 0.234, "highest_NQR_line_MHz": 0.185}, "H3": {"Vzz_1e21_V_per_m2": 3.3, "asymmetry": 0.19, "isotope": "2H", "quadrupole_coupling_size_MHz": 0.228, "highest_NQR_line_MHz": 0.182}, "H4": {"Vzz_1e21_V_per_m2": 3.36, "asymmetry": 0.18, "isotope": "2H", "quadrupole_coupling_size_MHz": 0.232, "highest_NQR_line_MHz": 0.184}, "S1": {"Vzz_1e21_V_per_m2": 20.5, "asymmetry": 0.07, "isotope": "33S", "quadrupole_coupling_size_MHz": 34.5, "highest_NQR_line_MHz": 17.2}, "S2": {"Vzz_1e21_V_per_m2": 20.9, "asymmetry": 0.34, "isotope": "33S", "quadrupole_coupling_size_MHz": 35.0, "highest_NQR_line_MHz": 17.8}}}, "ground_state": {"method": "r²SCAN+rVV10", "program": "dft", "energy_above_hull_meV_per_atom": 109, "magnetic_order": "antiferromagnetic"}, "notes_on_the_results": {"notes": ["By Löwdin's projections, Co's d orbitals hold 7.35 electrons, and dxy + dx²−y² − (dxz + dyz)/2 − dz² is +0.31, with z along the axis of Vzz. These counts move charge from anions to cations, so they compare only between sites with like neighbours, and to about 0.03 electron. A positive imbalance makes Vzz more positive, but uneven p orbitals, which aren't counted, often outweigh it."]}, "run_times": {"this_property": ["r²SCAN+rVV10 single point with electric field gradients (46 atoms, 80 k-points, spin-polarised): 78 s on 16 vCPUs (AMD EPYC).", "r²SCAN+rVV10 single point (46 atoms, 80 k-points, spin-polarised): 71 s on 16 vCPUs (AMD EPYC).", "Together these used 40 vCPU-minutes."]}}